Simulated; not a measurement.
{"formula": "Pt5Bi8I3", "space_group": "C2/m", "property": "relaxed structure and formation energy", "method": {"name": "r²SCAN+rVV10", "program": "dft"}, "notes": ["A learned potential took the relaxation's first steps, and DFT finished it. No distortion of lower symmetry was looked for, except any that an order of spins or orbitals brings, so the crystal may be unstable against one.", "The hull is built from a list of measured and predicted phases of these elements, in the same method. Most of those were relaxed by a learned potential and then loosely by DFT, which in a few left the potential's cell as it was.", "In our tests the cohesive energies of 22 transition metals missed by 0.4 eV per atom on average, and a compound carries its elements' errors in proportion.", "Without spin–orbit coupling, which lowers free atoms of Tl, Pb, Bi and Po, the cohesive energy is too high.", "The states at the Fermi level are averaged over about 0.1 eV.", "A label such as Pt1 counts that element's sites, in the structure's order.", "The formation energy is relative to fcc Pt, rhombohedral Bi and solid I₂.", "Our list of phases has no other structure of this formula, so none was compared."], "values": {"formation_energy_eV_per_atom": -0.304, "energy_above_hull_meV_per_atom": 28, "cohesive_energy_eV_per_atom": 3.76, "band_gap_eV": 0.0, "states_at_fermi_level_per_eV_per_atom": 0.24, "unenhanced_sommerfeld_coefficient_mJ_per_K2_per_mol_of_atoms": 0.57, "density_g_per_cm3": 11.02, "volume_Å3_per_atom": 28.51, "magnetic_order": "none", "formation_energy_with_spin_orbit_eV_per_atom": -0.22, "band_gap_with_spin_orbit_eV": 0.0, "states_at_fermi_level_with_spin_orbit_per_eV_per_atom": 0.28, "dimensions_of_bonding": 3, "is_polar": false, "nearest_neighbours_Å": {"Pt–Bi": 2.77, "Pt–Pt": 2.77, "Bi–I": 3.47}, "neighbours": {"Pt1": "4 Pt at 2.79 Å and 6 Bi (4 at 2.84 and 2 at 3.53 Å)", "Pt2": "1 Pt at 2.77 Å and 7 Bi (3 at 2.79, 2 at 2.92 and 2 at 3.04 Å)", "Pt3": "3 Pt (1 at 2.77 and 2 at 2.79 Å) and 6 Bi at 2.77 to 2.89 Å", "Bi1": "4 Pt (2 at 2.84 and 2 at 3.04 Å), 2 Bi at 3.27 and 3.51 Å and 3 I (1 at 3.47 and 2 at 3.69 Å)", "Bi2": "5 Pt (2 at 2.87, 2 at 2.92 and 1 at 3.53 Å), 1 Bi at 3.27 Å and 2 I at 3.56 Å", "Bi3": "3 Pt at 2.79 Å, 8 Bi at 3.50 to 4.02 Å and 3 I (2 at 3.80 and 1 at 4.06 Å)", "Bi4": "4 Pt (1 at 2.77, 2 at 2.84 and 1 at 2.89 Å), 3 I (2 at 3.55 and 1 at 3.79 Å) and 2 Bi at 3.71 Å", "I1": "8 Bi (4 at 3.69 and 4 at 3.80 Å)", "I2": "7 Bi at 3.47 to 4.06 Å"}, "lowest_mixture_of_other_formulas": [{"formula": "PtBi", "space_group": "P6_3/mmc", "share_of_atoms": 0.375, "formation_energy_eV_per_atom": -0.27, "structure_is_from": "the Materials Project"}, {"formula": "PtBi2", "space_group": "Pbca", "share_of_atoms": 0.375, "formation_energy_eV_per_atom": -0.274, "structure_is_from": "the Materials Project"}, {"formula": "BiI3", "space_group": "R-3", "share_of_atoms": 0.25, "formation_energy_eV_per_atom": -0.513, "structure_is_from": "the Materials Project"}], "energy_above_that_mixture_meV_per_atom": 28}, "structure": {"cell": {"a": 18.519, "b": 3.951, "c": 13.55, "beta": 113.06}, "sites": [["Pt", "2a", 0, 0, 0], ["Pt", "4i", 0.3458, 0, 0.6276], ["Pt", "4i", 0.4448, 0, 0.8427], ["Bi", "4i", 0.0195, 0, 0.2817], ["Bi", "4i", 0.1773, 0, 0.2291], ["Bi", "4i", 0.1822, 0, 0.5281], ["Bi", "4i", 0.3974, 0, 0.0225], ["I", "2d", 0, 0.5, 0.5], ["I", "4i", 0.1843, 0, 0.8289]], "relaxed_in": "r²SCAN+rVV10", "before_relaxation": {"source": "a calculated one from the Materials Project", "space_group": "C2/m", "cell": {"a": 18.629, "b": 4.009, "c": 13.688, "beta": 112.7}, "sites": [["Pt", "2a", 0, 0, 0], ["Pt", "4i", 0.3476, 0, 0.628], ["Pt", "4i", 0.4467, 0, 0.8421], ["Bi", "4i", 0.0169, 0, 0.2819], ["Bi", "4i", 0.1747, 0, 0.2283], ["Bi", "4i", 0.1825, 0, 0.5268], ["Bi", "4i", 0.396, 0, 0.0212], ["I", "2d", 0, 0.5, 0.5], ["I", "4i", 0.1843, 0, 0.8269]]}}, "notes_on_the_results": {"notes": ["The values with spin–orbit coupling rest on a further run, with no atom moved. All the others leave it out. In our tests on four compounds of Pb, formation energies lay 0.12 eV per atom below measured enthalpies on average without the coupling, and 0.03 below with it. The coupling's change in the states at the Fermi level is only rough, above all near a band's edge, since its tetrahedra aren't corrected for the bands' curvature.", "Through their 3 I, Bi1 and Bi3 each share a face with 1 Bi, edges with 2 Bi, and corners with 13 Bi (Bi–I–Bi 60 to 180°). Through its 2 I, Bi2 shares an edge with 1 Bi, and corners with 10 Bi (Bi–I–Bi 60 to 160°). Through its 3 I, Bi4 shares edges with 3 Bi, and corners with 12 Bi (Bi–I–Bi 61 to 164°). That count leaves out Pt.", "The relaxed crystal is itself among the listed phases, one from the Materials Project, and the Materials Project or the COD lists a sample in its space group.", "No lower state came from starting with parallel spins."], "on_the_method": {"known_error": "On compounds with a large volume per atom in our tests, it missed measured formation enthalpies by 0.06 eV per atom and volumes by 1.7% on average. Its competing phases and elements may have used any of our builds. Put on one zero, their energies agreed within 0.13 meV per atom in nine of ten, but about one magnetic run in fifty ended in another state."}}, "run_times": {"relaxation_and_ground_state": ["r²SCAN+rVV10 single point, 4 runs (16 atoms): from 11 s (90 k-points, light settings) to 17 s (90 k-points, spin-polarised, light settings) on 16 vCPUs (AMD EPYC), summing to 56 s.", "r²SCAN+rVV10 relaxation, 2 runs (16 atoms): 34 s (225 k-points, 4 steps) and 43 s (90 k-points, 8 steps) on 16 vCPUs (AMD EPYC).", "r²SCAN+rVV10 single point with band energies (16 atoms, 120 k-points, bands at 157 k-points): 42 s on 16 vCPUs (AMD EPYC).", "r²SCAN+rVV10 single point with density of states (16 atoms, 54 k-points, 432-point k-mesh for the density of states): 29 s on 16 vCPUs (AMD EPYC).", "r²SCAN+rVV10+SOC single point with density of states (16 atoms, 54 k-points, 432-point k-mesh for the density of states): 77 s on 16 vCPUs (AMD EPYC).", "Together these used 75 vCPU-minutes."]}}